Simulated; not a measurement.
{"formula": "InAlP2", "space_group": "P-4m2", "property": "a dopant's or impurity's charge states, levels and formation energy", "of": {"defect": "Ge on In's site"}, "series": ["Guests on In's site in InAlP2 (P-4m2)", "Ge on In's site in different crystals"], "results": {"r²SCAN": {"method": {"name": "r²SCAN supercell at one k-point, searched from several starting structures in PBEsol, corrected for its size, and set against HSE06's band edges, with the energies of the states that are stable or nearly so from a larger supercell of 96 atoms", "program": "VASP 6.6.1 for the supercells and the alignment of the band edges, and our DFT code for the host's permittivities, gap in HSE06 and competing phases, with our own scripts for the search, the relaxations and the size correction", "known_error": "As it's run here, 16 levels of single donors were 0.12 eV from measured ones on average, or 39% of their mean depth. It gave no value for 4 more, which may be the harder ones. The tests of the method as it's run here weren't blind: the calculation, and our rules for which values count, were refined after results on those cases had been seen, though nothing was fitted to them. With earlier builds and no larger supercell, a blind test missed our pass mark on 20 donors, whose depths were 0.15 eV from measured ones on average (75% of the mean depth). Formation energies were checked only for 8 interstitial 3d metals in Si, and were 0.43 eV (16%) from measured ones on average, and mostly too low.", "formation_energies": "They are VASP's, all lowered by 0.01 eV, which is our DFT code's difference from it on single points at a charge of +1, each with its own elements. That is because VASP's PAW files here are lighter."}, "values": {"host_band_gap_in_HSE06_eV": 2.27, "stable_charges": [1, 0], "further_charges_may_be_stable": true, "transition_levels": [{"charges": "+1/0", "above_valence_band_eV": null, "below_conduction_band_eV": null}], "formation_energy_with_fermi_level_at_valence_band_top_eV": {"+1": -0.89, "0": null, "-1": 3.06}, "formation_energy_with_fermi_level_in_mid_gap_eV": 0.24, "growth_for_these_energies": {"favours_the_defect": "most", "chemical_potentials_from_elements_at_0_K_eV": {"Ge": 0.0, "In": -0.71}, "in_equilibrium_with": ["the phases into which the crystal would decompose, in its place", "solid GeP from the Materials Project", "solid InP from the Materials Project"]}, "unpaired_electrons": {"+1": 0, "0": 1}}, "bader_charges": {"method": "Bader's partition of r²SCAN's density in our DFT code, on VASP's structures and spins, in units of e. They are usually much smaller than formal charges.", "by_the_cell's_charge": {"+1": {"guest": 0.79, "atom_that_it_replaces": 0.97, "nearest_neighbours": [{"element": "P", "count": 4, "mean_charge": -1.4, "in_the_perfect_crystal": -1.59}]}}}, "second_code": {"method": "Our DFT code repeated the stable states in r²SCAN as single points on VASP's structures and spins, with its own PAW files and its own energies of the elements. It then searched each for a lower electronic state, with the spin free and the atoms held. The structures, the band edges, any change in a larger supercell and any hydrogen-like estimate are taken from the first calculation, so those aren't checked. For a localised carrier only the closed shell at its structure was repeated, since its energy is taken from that.", "formation_energy_from_the_elements_in_mid_gap": {"VASP_eV": 0.96, "dft_eV": 0.95, "difference_as_percent": -1.3}, "search_by_charge": {"+1": "It found no state more than 0.05 eV lower."}}}, "HSE06": {"method": {"name": "HSE06 supercell at one k-point, with the atoms relaxed from where r²SCAN left them after a search in PBEsol, and corrected for its size, with r²SCAN's changes of energy in a larger supercell of 96 atoms", "program": "Our DFT code, after the semilocal runs in VASP 6.6.1, with our own scripts for the search, the relaxations and the size correction", "known_error": "As it's run here, 19 levels of single donors were 0.10 eV from measured ones on average, or 32% of their mean depth. It gave no value for 1 more, which may be the harder ones. The tests of the method as it's run here weren't blind: the calculation, and our rules for which values count, were refined after results on those cases had been seen, though nothing was fitted to them. With an earlier build of VASP, no larger supercell and the atoms held, a blind test missed our pass mark on 20 donors, whose depths were 0.13 eV from measured ones on average (59% of the mean depth)."}, "values": {"host_band_gap_eV": 2.27, "stable_charges": [1, 0, -1], "further_charges_may_be_stable": true, "transition_levels": [{"charges": "+1/0", "above_valence_band_eV": 1.87, "below_conduction_band_eV": 0.4}, {"charges": "0/-1", "above_valence_band_eV": 2.17, "below_conduction_band_eV": 0.09}], "capture_of_a_carrier": {"charge_before": 0, "captures": "hole", "zero_phonon_line_eV": 1.87, "relaxation_energy_eV": 0.23, "mean_phonon_energy_meV": 39, "huang_rhys_factor": 6.0, "classical_barrier_to_nonradiative_capture_eV": 2.85, "emission_peak_if_radiative_eV": 1.63, "emission_width_at_300_K_eV": 0.28}}}, "DD-RSH-CAM": {"method": {"name": "DD-RSH-CAM supercell at one k-point, with the atoms relaxed from where r²SCAN left them after a search in PBEsol, and corrected for its size, with r²SCAN's changes of energy in a larger supercell of 96 atoms", "program": "Our DFT code, after the semilocal runs in VASP 6.6.1, with our own scripts for the search, the relaxations and the size correction", "known_error": "As it's run here, 20 levels of single donors were 0.15 eV from measured ones on average, or 50% of their mean depth, and mostly too deep. The tests of the method as it's run here weren't blind: the calculation, and our rules for which values count, were refined after results on those cases had been seen, though nothing was fitted to them. With an earlier build of VASP, no larger supercell and the atoms held, a blind test missed our pass mark on 17 donors, whose depths were 0.19 eV from measured ones on average (79% of the mean depth)."}, "values": {"host_band_gap_eV": 2.38, "stable_charges": [1, 0, -1], "further_charges_may_be_stable": true, "transition_levels": [{"charges": "+1/0", "above_valence_band_eV": 1.96, "below_conduction_band_eV": 0.41}, {"charges": "0/-1", "above_valence_band_eV": 2.28, "below_conduction_band_eV": 0.09}], "capture_of_a_carrier": {"charge_before": 0, "captures": "hole", "zero_phonon_line_eV": 1.96, "relaxation_energy_eV": 0.21, "mean_phonon_energy_meV": 40, "huang_rhys_factor": 5.4, "classical_barrier_to_nonradiative_capture_eV": 3.59, "emission_peak_if_radiative_eV": 1.75, "emission_width_at_300_K_eV": 0.27}}}}, "formation_energy_from_the_elements_in_mid_gap": {"about": "The guest comes from its element at 0 K, and any atom that it replaces returns to its own, so no compound limits their chemical potentials. The Fermi level is in the middle of HSE06's gap, and each method has its own lowest charge there. The elements have r²SCAN's structures and magnetic orders in each method, but for weak moments and moves worth under 0.05 eV, and any change that r²SCAN found in a larger supercell is added in each. Unless it's noted otherwise, the r²SCAN and rev-vdW-DF2 values are VASP's, shifted by our DFT code's difference from it on single points in r²SCAN. The HSE06 value comes from the same code and supercells as its levels, with no dispersion forces. The rev-vdW-DF2 value comes from single points in VASP on r²SCAN's structures and spins, at each charge within 0.5 eV of the lowest in r²SCAN. HSE06's and rev-vdW-DF2's formation energies haven't been checked against measurements.", "r²SCAN": {"program": "VASP, shifted towards our DFT code", "charge": 1, "energy_eV": 0.95}, "HSE06": {"program": "our DFT code", "charge": 1, "energy_eV": 0.85, "by_charge_with_fermi_level_at_valence_band_top_eV": {"+1": -0.28, "0": 1.59, "−1": 3.76}}, "rev-vdW-DF2": {"program": "VASP, shifted towards our DFT code", "charge": 1, "energy_eV": 0.64}, "agreement": {"on_the_sign": "they agree", "spread_eV": 0.31, "spread_as_percent_of_the_mean_size": 38}}, "explaining_quantities": {"about": "These are for the first supercell, and the charges that came out stable, except those whose energy is only an estimate. Each functional relaxes from the last one's structure, and stops once it's predicted to gain under 8 meV more (16 in r²SCAN, after its first step), so distances may be a few hundredths of an Å off its own minimum, or still the last one's. One k-point can split bonds that should be equal, by as much as 6% for a soft centre in a narrow gap, and so a splitting of that size doesn't show a real distortion. A guest's move off its site may be false too. Orbitals are Kohn–Sham ones at the supercell's one k-point, which misses the band edges, and count from that functional's own valence-band top with no correction for the cell's charge, so they aren't transition levels. The nearest atoms needn't all be bonded.", "host_band_edges_on_r²SCAN's_structure_with_the_mean_potentials_aligned": {"r²SCAN": {"valence_band_top_eV": 0.0, "conduction_band_bottom_eV": 1.92}, "HSE06": {"valence_band_top_eV": -0.27, "conduction_band_bottom_eV": 2.0}}, "host_static_permittivity_in_r²SCAN_principal_values": [10.9, 10.9, 11.0], "r²SCAN": {"moments_and_shares": "within VASP's atomic spheres", "nearest_atoms_of_the_replaced_atom_Å": {"P": [2.54, 2.54, 2.54, 2.54]}, "by_charge": {"+1": {"no_atom_moved_in_this_functional": true, "nearest_atoms_Å": {"P": [2.37, 2.37, 2.37, 2.37]}, "guest_off_its_site_Å": 0.01, "largest_move_of_a_host_atom_Å": 0.18, "the_cell's_moment_μB": 0, "highest_filled_orbital": {"eV": -0.41, "percent_on_the_guest": 0}, "lowest_empty_orbital": {"eV": 1.79, "percent_on_the_guest": 28}}, "0": {"is_settled": false, "nearest_atoms_Å": {"P": [2.5, 2.5, 2.5, 2.51]}, "guest_off_its_site_Å": 0.01, "largest_move_of_a_host_atom_Å": 0.05, "percent_of_the_trapped_carrier_on_the_guest": 31}}}, "HSE06": {"moments_and_shares": "Hirshfeld's and Voronoi's, in our DFT code", "nearest_atoms_of_the_replaced_atom_Å": {"P": [2.54, 2.54, 2.54, 2.54]}, "by_charge": {"+1": {"nearest_atoms_Å": {"P": [2.37, 2.37, 2.38, 2.38]}, "guest_off_its_site_Å": 0.0, "largest_move_of_a_host_atom_Å": 0.17, "the_cell's_moment_μB": 0, "highest_filled_orbital": {"eV": -0.45, "percent_on_the_guest": 0}, "lowest_empty_orbital": {"eV": 2.25, "percent_on_the_guest": 11}}, "0": {"nearest_atoms_Å": {"P": [2.44, 2.44, 2.45, 2.45]}, "guest_off_its_site_Å": 0.01, "largest_move_of_a_host_atom_Å": 0.1, "the_cell's_moment_μB": 1, "moment_on_the_guest_μB": 0.15, "highest_filled_orbital": {"eV": 1.73, "percent_on_the_guest": 15}, "lowest_empty_orbital": {"eV": 2.28, "percent_on_the_guest": 12}}, "-1": {"nearest_atoms_Å": {"P": [2.53, 2.53, 2.53, 2.54]}, "guest_off_its_site_Å": 0.03, "largest_move_of_a_host_atom_Å": 0.06, "the_cell's_moment_μB": 0, "highest_filled_orbital": {"eV": 1.74, "percent_on_the_guest": 16}, "lowest_empty_orbital": {"eV": 2.6, "percent_on_the_guest": 3}}}}, "DD-RSH-CAM": {"moments_and_shares": "Hirshfeld's and Voronoi's, in our DFT code", "nearest_atoms_of_the_replaced_atom_Å": {"P": [2.54, 2.54, 2.54, 2.54]}, "by_charge": {"+1": {"no_atom_moved_in_this_functional": true, "nearest_atoms_Å": {"P": [2.37, 2.37, 2.37, 2.37]}, "guest_off_its_site_Å": 0.01, "largest_move_of_a_host_atom_Å": 0.18, "the_cell's_moment_μB": 0, "highest_filled_orbital": {"eV": -0.44, "percent_on_the_guest": 0}, "lowest_empty_orbital": {"percent_on_the_guest": 10}}, "0": {"nearest_atoms_Å": {"P": [2.44, 2.44, 2.44, 2.44]}, "guest_off_its_site_Å": 0.01, "largest_move_of_a_host_atom_Å": 0.11, "the_cell's_moment_μB": 1, "moment_on_the_guest_μB": 0.14, "highest_filled_orbital": {"eV": 1.75, "percent_on_the_guest": 14}, "lowest_empty_orbital": {"eV": 2.43, "percent_on_the_guest": 11}}, "-1": {"nearest_atoms_Å": {"P": [2.51, 2.52, 2.52, 2.52]}, "guest_off_its_site_Å": 0.02, "largest_move_of_a_host_atom_Å": 0.06, "the_cell's_moment_μB": 0, "highest_filled_orbital": {"eV": 1.77, "percent_on_the_guest": 15}, "lowest_empty_orbital": {"eV": 2.73, "percent_on_the_guest": 4}}}}}, "structure": {"host": {"relaxed_in": "r²SCAN", "relaxed_by": "our DFT code", "cell": {"a": 4.016, "c": 5.694}, "sites": [["In", "1a", 0, 0, 0], ["Al", "1c", 0.5, 0.5, 0.5], ["P", "2g", 0, 0.5, 0.2724]], "starting_structure": "a calculated one, made by putting other elements into a structure from the Materials Project or the Crystallography Open Database and relaxing it with the learned potential PET-OMat"}, "defect_in_r²SCAN": {"supercell_vectors_Å": [[-4.016, -8.033, -5.694], [4.016, -8.033, 5.694], [-8.033, 4.016, 5.694]], "the_16_nearest_atoms_from_the_guest_by_charge_Å": {"+1": [["P", 1.89, 0.0, -1.42], ["P", 0.01, -1.9, 1.42], ["P", -1.89, 0.0, -1.42], ["P", 0.0, 1.89, 1.43], ["Al", 1.96, -2.01, -2.81], ["Al", 2.02, 1.96, 2.81], ["Al", -2.01, -1.97, 2.81], ["Al", -1.95, 2.03, -2.81], ["Al", 1.98, 2.02, -2.8], ["Al", -1.97, -2.02, -2.82], ["Al", 2.02, -1.97, 2.81], ["Al", -2.02, 1.97, 2.82], ["In", -4.0, 0.02, 0.06], ["In", 4.03, -0.02, 0.01], ["In", 0.02, 4.03, -0.02], ["In", 0.0, -4.04, -0.03]], "0, not settled": [["P", 0.01, -1.99, 1.51], ["P", 1.97, -0.01, -1.54], ["P", -1.96, -0.01, -1.55], ["P", -0.01, 1.99, 1.53], ["In", -3.98, 0.0, 0.0], ["Al", 2.0, 1.99, 2.83], ["In", 4.0, 0.0, -0.01], ["Al", -1.99, -1.99, -2.84], ["In", 0.01, 4.0, 0.01], ["Al", -1.99, -2.01, 2.83], ["Al", -1.98, 2.0, -2.84], ["Al", 2.01, 2.0, -2.83], ["Al", -2.0, 2.0, 2.84], ["In", 0.0, -4.01, -0.01], ["Al", 2.0, -2.01, 2.83], ["Al", 2.0, -2.0, -2.84]]}}}, "notes": {"on all the methods": ["Charges from +1 to −1 were calculated, in a supercell of 48 atoms whose images lie 10.6 Å apart. There, at one mean-value k-point, away from Γ, VASP relaxed 30 defect structures with PBEsol, and then, with r²SCAN, the best at each charge that the defect held. A relaxation stops, often at its first step in the second functional, once it is predicted to gain under 4 meV more in the first or 8 meV in the second (16 after its first step), and that gain is counted. One that runs out of steps may have up to 50 meV left. The size correction (after Kumagai and Oba) uses a static permittivity of 10.9 to 11.0 by axis. Of the structures in PBEsol, 20 began from random distortions, at charges of +1, 0 and −1. Where PBEsol left other forms near the best there, the lowest few were relaxed in r²SCAN too. That stage found no clearly lower state that is counted.", "Only the nearest neighbours are listed, so longer bonds may be left out.", "Every value leaves out spin–orbit coupling, which in r²SCAN narrows the host's gap by 0.05 eV (3%).", "The host was relaxed with its symmetry kept. On a coarser k-mesh that both codes took, VASP's gap with the supercell's PAW files differs from our DFT code's in HSE06 by +0.003 eV (+0.1%), and in DD-RSH-CAM by +0.011 eV (+0.5%).", "DD-RSH-CAM's share of exact exchange comes from the electronic permittivity in r²SCAN, and wasn't made self-consistent. Fitted to the screening in the random-phase approximation on r²SCAN's bands, its inverse range is 1.22 Å⁻¹.", "The search can still miss a lower structure. In 91 settled defects of a random sample, twelve further random starting structures at each charge that they held lowered the least energy at some Fermi level by over 0.1 eV in 11, in r²SCAN's first supercell. The median of those falls was 0.4 eV (17% of the gap), and the largest 1.9 eV. Counting unstable charges too, 27 of 424 states fell by over 0.1 eV. This record's values include no such further random structures.", "To scale any error here, 0.1 eV is 4.4% of this crystal's gap in HSE06. The tests and other runs of ours that the methods' notes cite mostly used earlier builds of the programs."], "on r²SCAN": ["Aligned by the mean electrostatic potential, HSE06's valence-band top lies 0.27 eV below r²SCAN's, and its conduction-band bottom 0.08 eV above r²SCAN's, whose gap is 1.92 eV with the supercell's settings. Unless it is said below, a deep level stays put while those edges move, so its depth changes by that edge's shift.", "With r²SCAN, VASP also relaxed the states that are stable or nearly so in a larger supercell, of 96 atoms whose images lie 13.9 Å apart, and corrected them likewise. That changed their energies by −0.02 eV at +1, −0.01 eV at 0, −0.03 eV at 0 with the electron trapped and −0.02 eV at −1. The results include those changes, while the structures are the first cell's. Any other charge takes the change of the nearest one that was repeated without a trapped carrier. Counting from the valence-band top, the first cell alone gave (+1/0) at 1.68 eV; (0/−1) unsettled at 2.26 eV. Not all of that is settled.", "It isn't known whether the defect can turn negative.", "At a charge of +1, it has 4 P at 2.37 Å, where In had 4 P at 2.54 Å. At a charge of 0 the defect has the localised electron. 31% of its orbital is on one Ge, with 45% in all on four P nearby. The Ge's 4 bonds to P, of 2.37 Å, lengthen by 0.13 Å.", "These energies put the crystal 14 meV per atom above its competing phases of other formulas, which is within the functional's error, so it is taken as level with them, which narrows the chemical potentials' range or fixes them.", "The following capture's numbers are only for information, and aren't settled, since the energy of one of its two charges isn't. At a charge of 0 the defect can capture a hole from the valence-band top, which frees 1.68 eV. Its luminescence isn't settled, since its relaxation energy depends too much on the supercell, so these numbers are only for information. The atoms then move, by 2.4 amu^½ Å in mass-weighted distance, and give 0.28 eV to phonons, so the emission peaks at 1.40 eV. That relaxation includes its change of −0.23 eV from the first supercell to the larger one in r²SCAN. Of the first supercell's 0.51 eV, 0.06 eV is the correction for the cell's size, mostly for the ions' polarisation beyond it. The motion and its forces are only those within the cell. By the forces that set off that motion, the phonons' mean energy is 37 meV, and so the Huang–Rhys factor is 7.5. That makes the band 0.24 eV wide at half its height in the cold, and 0.30 eV at 300 K. The two states' parabolas cross 1.8 eV up, which is the classical barrier to capture without light. Any error in HSE06's gap passes into these energies.", "At a charge of 0 the electron is loosely trapped. In our tests such ones came out up to 1.1 eV deeper than in HSE06, so that charge's energy and levels aren't settled.", "These numbers aren't settled, and are only for information. With the Fermi level at the valence-band top, the formation energy came out at 0.78 eV at a charge of 0. A localised carrier's energy is from an orbital of the distorted cell without it, and moves with its band edge from r²SCAN to HSE06. Counted from the valence-band top, the runs put the level (+1/0) at 1.68 eV.", "With the Fermi level less than 0.89 eV above the valence-band top its energy is below zero, so it would form until it had pushed the Fermi level back.", "The chemical potentials rest on energies at 0 K in r²SCAN, by our DFT code, of the elements, the host and any competing phases, each relaxed within its symmetry and searched for lower magnetic states in small cells. Those phases were picked from lists of known and predicted crystals by earlier calculations and learned potentials' estimates, so one may have been missed. Unmeasured cells that seem to be only the host with a little of the guest weren't counted.", "The formation energy depends only on the difference between the two chemical potentials, and other pairs may give the same."], "on HSE06": ["Our DFT code then relaxed the perfect cell and four of the defect's structures in HSE06, on the same lattice. The perfect cell's atoms hardly moved. The valence-band top and the gap of 2.27 eV are HSE06's by our DFT code for the crystal's own cell, whose atoms were relaxed likewise, but on a k-mesh and with its symmetry kept. That hardly changed the gap.", "At each structure's end our DFT code searched for a lower electronic state, with the net spin free. The atoms were held in that search, so it can miss a state that is lower only once they have moved. For the states that count it found none more than 0.03 eV lower.", "With r²SCAN, VASP also relaxed the states that are stable or nearly so in a larger supercell, of 96 atoms whose images lie 13.9 Å apart, and corrected them likewise. That changed their energies by −0.02 eV at +1, −0.03 eV at 0 and −0.02 eV at −1. HSE06 wasn't run in that cell, and its energies at those charges are given the same changes. Any other charge takes the change of the nearest one that was repeated without a trapped carrier. Where its own electron is spread and not trapped, that state takes the change of the one without it.", "As the Fermi level rises through the gap, the defect's charge goes from +1 to 0, then −1. (+1/0) lies 1.87 eV above the valence-band top and 0.40 eV below the conduction-band bottom. (0/−1) lies 2.17 eV above the valence-band top and 0.09 eV below the conduction-band bottom.", "Counting from the valence-band top, the study from r²SCAN's energies, in the same gap, has (+1/0) at 1.68 eV. That study's energy at a charge of 0 isn't plain r²SCAN's, whose self-interaction tends to spread a carrier. The trapped electron's energy is taken from its orbital, as calculated in the same structure without that carrier. Not all of that study's levels are settled.", "At a charge of +1, it has 4 P at 2.37 Å, where In had 4 P at 2.54 Å. At a charge of 0, with one unpaired electron and 56% of the atoms' spin on one Ge and four P, it has 4 P at 2.44 Å, where In had 4 P at 2.54 Å. At a charge of −1, it has 4 P at 2.53 Å, where In had 4 P at 2.54 Å.", "The defect's own relaxation in HSE06 gained 0.00 eV at +1, 0.06 eV at 0 and 0.01 eV at −1. With self-interaction taken out, the study in r²SCAN traps an electron 0.59 eV from the conduction-band bottom, at a charge of 0. Methods can differ by half an eV or more on such a carrier, even on one structure.", "At a charge of 0 the defect can capture a hole from the valence-band top, which frees 1.87 eV. The atoms then move, by 1.4 amu^½ Å in mass-weighted distance, and give 0.23 eV to phonons, so the emission peaks at 1.63 eV. Of that relaxation, 0.06 eV is the correction for the cell's size, mostly for the ions' polarisation beyond it. The motion and its forces are only those within the cell. By the forces that set off that motion, the phonons' mean energy is 39 meV, and so the Huang–Rhys factor is 6.0. That makes the band 0.23 eV wide at half its height in the cold, and 0.28 eV at 300 K. The two states' parabolas cross 2.9 eV up, which is the classical barrier to capture without light. Any error in HSE06's gap passes into these energies. Stiff modes rule the phonons' mean energy, so the Huang–Rhys factor is a lower bound. This hybrid's light, as it's calculated here, wasn't checked against measurement.", "No starting structure put a second electron into the first one's distortion, so a state with two may lie lower than any here, which would deepen its level or add one.", "The level (0/−1) lies so near the conduction-band bottom that the charge −1 may not be stable."], "on DD-RSH-CAM": ["Our DFT code then relaxed the perfect cell and four of the defect's structures in DD-RSH-CAM, on the same lattice. The perfect cell's atoms moved by up to 0.01 Å, which gained 0.00 eV, and the defect's structures were given the same moves beforehand. The valence-band top and the gap of 2.38 eV are DD-RSH-CAM's by our DFT code for the crystal's own cell, whose atoms were relaxed likewise, but on a k-mesh and with its symmetry kept. That hardly changed the gap. DD-RSH-CAM's share of exact exchange falls from 100% at short range to 12% at long range, which is the inverse of the crystal's electronic permittivity, and is half way between at 0.4 Å.", "At each structure's end our DFT code searched for a lower electronic state, with the net spin free. The atoms were held in that search, so it can miss a state that is lower only once they have moved. For the states that count it found none more than 0.03 eV lower.", "With r²SCAN, VASP also relaxed the states that are stable or nearly so in a larger supercell, of 96 atoms whose images lie 13.9 Å apart, and corrected them likewise. That changed their energies by −0.02 eV at +1, −0.03 eV at 0 and −0.02 eV at −1. DD-RSH-CAM wasn't run in that cell, and its energies at those charges are given the same changes. Any other charge takes the change of the nearest one that was repeated without a trapped carrier. Where its own electron is spread and not trapped, that state takes the change of the one without it.", "As the Fermi level rises through the gap, the defect's charge goes from +1 to 0, then −1. (+1/0) lies 1.96 eV above the valence-band top and 0.41 eV below the conduction-band bottom. (0/−1) lies 2.28 eV above the valence-band top and 0.09 eV below the conduction-band bottom.", "Counting from the valence-band top, the study from r²SCAN's energies, in HSE06's gap of 2.3 eV, has (+1/0) at 1.68 eV. That puts (+1/0) 0.59 eV below HSE06's conduction-band bottom. That study's energy at a charge of 0 isn't plain r²SCAN's, whose self-interaction tends to spread a carrier. The trapped electron's energy is taken from its orbital, as calculated in the same structure without that carrier. Not all of that study's levels are settled.", "At a charge of +1, it has 4 P at 2.37 Å, where In had 4 P at 2.54 Å. At a charge of 0, with one unpaired electron and 52% of the atoms' spin on one Ge and four P, it has 4 P at 2.44 Å, where In had 4 P at 2.54 Å. At a charge of −1, it has 4 P at 2.52 Å, where In had 4 P at 2.54 Å.", "The defect's own relaxation in DD-RSH-CAM gained 0.00 eV at +1, 0.00 eV at 0 and 0.00 eV at −1. With self-interaction taken out, the study in r²SCAN traps an electron 0.59 eV from the conduction-band bottom, at a charge of 0. Methods can differ by half an eV or more on such a carrier, even on one structure.", "At a charge of 0 the defect can capture a hole from the valence-band top, which frees 1.96 eV. The atoms then move, by 1.5 amu^½ Å in mass-weighted distance, and give 0.21 eV to phonons, so the emission peaks at 1.75 eV. Of that relaxation, 0.06 eV is the correction for the cell's size, mostly for the ions' polarisation beyond it. The motion and its forces are only those within the cell. By the forces that set off that motion, the phonons' mean energy is 40 meV, and so the Huang–Rhys factor is 5.4. That makes the band 0.22 eV wide at half its height in the cold, and 0.27 eV at 300 K. The two states' parabolas cross 3.6 eV up, which is the classical barrier to capture without light. Any error in DD-RSH-CAM's gap passes into these energies. Stiff modes rule the phonons' mean energy, so the Huang–Rhys factor is a lower bound. This hybrid's light, as it's calculated here, wasn't checked against measurement.", "No starting structure put a second electron into the first one's distortion, so a state with two may lie lower than any here, which would deepen its level or add one.", "The level (0/−1) lies so near the conduction-band bottom that the charge −1 may not be stable."]}, "run_times": ["HSE06 single point, with a search for lower states, in our DFT code, 2 runs (48 atoms): 55 to 66 s each on 8 vCPUs (AMD EPYC, Intel Xeon).", "HSE06 relaxation, with a search for lower states, in our DFT code, 5 runs (48 atoms): 31 to 725 s each on 8 vCPUs (AMD EPYC, Intel Xeon).", "HSE06 band edges of the host in our DFT code (4 atoms): 3 s on 16 vCPUs (AMD EPYC).", "HSE06 relaxation of the host's own cell in our DFT code (4 atoms): 10 s on 8 vCPUs (Intel Xeon).", "HSE06 band edges of the host in our DFT code (4 atoms): 5 s on 8 vCPUs (AMD EPYC).", "DD-RSH-CAM single point, with a search for lower states, in our DFT code, 2 runs (48 atoms): 76 to 85 s each on 8 vCPUs (AMD EPYC, Intel Xeon).", "DD-RSH-CAM relaxation, with a search for lower states, in our DFT code, 5 runs (48 atoms): 56 to 456 s each on 8 vCPUs (AMD EPYC, Intel Xeon).", "DD-RSH-CAM band edges of the host in our DFT code (4 atoms): 5 s on 16 vCPUs (AMD EPYC).", "DD-RSH-CAM relaxation of the host's own cell in our DFT code (4 atoms): 28 s on 8 vCPUs (Intel Xeon).", "DD-RSH-CAM band edges of the host in our DFT code (4 atoms): 12 s on 8 vCPUs (Intel Xeon).", "HSE06 single point of a reference in our DFT code, 2 runs (1 to 2 atoms): 15 to 16 s each on 8 vCPUs (AMD EPYC).", "r²SCAN single point, with a search for lower states, in our DFT code, 3 runs (48 atoms): 26 to 45 s each on 8 vCPUs (AMD EPYC, Intel Xeon).", "r²SCAN single point of a reference in our DFT code, 2 runs (1 to 2 atoms): 4 s each on 8 vCPUs (AMD EPYC)."]}